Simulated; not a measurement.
{"formula": "CrH16C8O2Br2", "space_group": "P-1", "property": "band gap and magnetic moments under pressure", "method": {"name": "r²SCAN+rVV10, from cells of slightly less and more volume with the shape and atoms relaxed, at 0 K", "program": "dft", "known_error": "In our tests of r²SCAN on nine mostly stiff crystals without moments, the gap's dE/d ln V was on average 1.0 eV from the measured one and its dE/dP 7 meV per GPa, though a soft crystal's error per GPa can be many times that, and those tests say nothing of a magnet's slopes."}, "notes": ["Its molecules, chains or layers are only weakly bound to one another, so the modulus, and any slope per GPa, is rough.", "The remaining notes are on the crystal's structure and ground state.", "Without a U, the gap in r²SCAN+rVV10 of a compound with moments on an open d shell can be several times too narrow.", "r²SCAN+rVV10 can choose the wrong magnetic order, or give one to a crystal that really has none."], "structure": {"cell": {"a": 4.004, "b": 7.376, "c": 9.159, "alpha": 87.61, "beta": 78.24, "gamma": 87.37}, "sites": [["Cr", "1a", 0, 0, 0], ["H", "2i", 0.0728, 0.2422, 0.4534], ["H", "2i", 0.098, 0.0303, 0.6478], ["H", "2i", 0.1175, 0.4613, 0.6374], ["H", "2i", 0.1834, 0.5835, 0.9098], ["H", "2i", 0.2093, 0.3828, 0.1517], ["H", "2i", 0.3634, 0.7527, 0.4605], ["H", "2i", 0.5047, 0.5488, 0.6615], ["H", "2i", 0.5059, 0.9307, 0.6578], ["C", "2i", 0.0634, 0.642, 0.8213], ["C", "2i", 0.1862, 0.7498, 0.5682], ["C", "2i", 0.2339, 0.582, 0.6666], ["C", "2i", 0.2366, 0.9033, 0.6657], ["O", "2i", 0.1007, 0.8386, 0.8169], ["Br", "2i", 0.3901, 0.7917, 0.1277]], "relaxed_in": "r²SCAN+rVV10", "starting_structure": "a measured one from the Crystallography Open Database"}, "values": {"gap_slope_with_pressure_meV_per_GPa": -125, "gap_slope_with_log_volume_eV": 2.04, "least_direct_gap_slope_with_log_volume_eV": 2.04, "log_moment_slope_with_log_volume": 0.08, "hydrostatic_bulk_modulus_GPa": 16.3}, "ground_state": {"method": "r²SCAN+rVV10", "program": "dft", "energy_above_hull_meV_per_atom": 140, "band_gap_eV": 1.39, "magnetic_order": "antiferromagnetic"}, "notes_on_the_results": {"notes": ["With 2% less and more volume (steps of 0.02 in ln V), and the shape and atoms relaxed, in the same magnetic order, the pressure changes by +0.36 and −0.29 GPa, which is a bulk modulus of 16.3 GPa. Each 1% of volume changes a by 0.48%, b by 0.27% and c by 0.24%, and the angles too.", "The r²SCAN+rVV10 gap changes by −40 meV when squeezed and by +41 meV when stretched, so dE/d ln V is 2.04 eV and dE/dP is −125.4 meV per GPa.", "The gap stays direct, so the least direct gap has nearly the same slope.", "The integral of the spin density's size, which is 0.14 μB per atom, changes by −0.17% when squeezed and by +0.16% when stretched, so d ln m/d ln V is 0.08."]}, "run_times": {"this_property": ["r²SCAN+rVV10 relaxation in a fixed cell, 11 runs (58 atoms, 80 k-points, spin-polarised): from 41 s (1 step) to 89 s (7 steps) on 16 vCPUs (AMD EPYC), summing to 12 min.", "r²SCAN+rVV10 single point with band energies, 3 runs (58 atoms, 80 k-points, bands at 52 k-points, spin-polarised): 36 to 45 s each on 16 vCPUs (AMD EPYC), summing to 1.9 min.", "Together these used 3.8 vCPU-hours."]}}